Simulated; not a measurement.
{"formula": "C7H3NO4Pb", "space_group": "P2_1/c", "property": "effective masses", "method": {"name": "r²SCAN+rVV10 without spin–orbit coupling or phonons, as the bare bands' conductivity masses, averaged over each edge's carriers at 300 K", "program": "The DFT code and BoltzTraP2 26.3.1"}, "notes": ["The layers lie in the bc plane.", "A carrier's mass is the harmonic mean over directions.", "The distance to the next band is the least at one k-point, among the states within 0.1 eV of the edge.", "Spin–orbit coupling on its heavy atoms can change the masses markedly.", "Values are capped at 50 mₑ. A heavier mass is only rough, and the interpolation's noise can make it far too light.", "Coordinates of k are in the reciprocal axes of the conventional cell.", "The remaining notes are on the crystal's structure and ground state.", "The gap in r²SCAN+rVV10 is typically 20 to 30% too narrow, by our tests."], "caution": "Some of these results are doubtful; see the notes after them.", "values": {"electron_mass_mₑ": 5.4, "electron_masses_by_direction_mₑ": {"along b": 2.1, "at 2° from a": 16, "at 2° from the normal to the ab plane": "over 50"}, "electron_mass_within_layers_mₑ": 4.0, "electron_density_of_states_mass_mₑ": 8.2, "effective_density_of_conduction_states_at_300_K_per_cm3": 5.9e+20, "conduction_bottom_at": "zone-boundary point k = (0, 0.5, 0)", "distance_to_the_next_conduction_band_eV": 0.0, "hole_mass_mₑ": 6.4, "hole_masses_by_direction_mₑ": {"along b": 3.2, "along a": 6.6, "normal to the ab plane": "over 50"}, "hole_mass_within_layers_mₑ": 5.8, "hole_density_of_states_mass_mₑ": 7.8, "effective_density_of_valence_states_at_300_K_per_cm3": 5.5e+20, "valence_top_at": "zone-boundary point k = (0, 0.5, 0)", "distance_to_the_next_valence_band_eV": 0.0}, "structure": {"cell": {"a": 9.622, "b": 5.543, "c": 14.976, "beta": 115.32}, "sites": [["Pb", "4e", 0.0026, 0.2465, 0.1159], ["C", "4e", 0.1961, 0.2452, 0.4638], ["C", "4e", 0.2135, 0.5934, 0.7604], ["C", "4e", 0.2863, 0.1281, 0.9164], ["C", "4e", 0.2979, 0.6942, 0.3223], ["C", "4e", 0.42, 0.2256, 0.9176], ["C", "4e", 0.436, 0.6134, 0.3243], ["C", "4e", 0.4987, 0.0996, 0.8739], ["O", "4e", 0.0771, 0.1454, 0.9603], ["O", "4e", 0.0907, 0.5259, 0.7657], ["O", "4e", 0.2394, 0.0422, 0.5007], ["O", "4e", 0.2635, 0.4987, 0.7045], ["N", "4e", 0.2287, 0.5793, 0.3707], ["H", "4e", 0.3938, 0.667, 0.6231], ["H", "4e", 0.4616, 0.1027, 0.4524], ["H", "4e", 0.492, 0.7142, 0.2871]], "relaxed_in": "r²SCAN+rVV10", "starting_structure": "a measured one from the Crystallography Open Database"}, "ground_state": {"method": "r²SCAN+rVV10", "program": "dft", "energy_above_hull_meV_per_atom": 183, "magnetic_order": "none"}, "notes_on_the_results": {"notes": ["Electrons, whose edge lies at the zone-boundary point k = (0, 0.5, 0): 2.08 mₑ along b, 16.2 at 2° from a and 86 at 2° from the normal to the ab plane, with a harmonic mean of 5.40. Within the layers the mass runs from 2.08 mₑ along b to 51 along c, with a harmonic mean of 3.99. Their density-of-states mass, with all bands and valleys, is 8.21 mₑ. Two bands meet at the edge, to within 5 meV.", "Holes, whose edge lies at the zone-boundary point k = (0, 0.5, 0): 3.21 mₑ along b, 6.59 along a and 180 normal to the ab plane, with a harmonic mean of 6.39. Within the layers the mass runs from 3.21 mₑ along b to 29.7 along c, with a harmonic mean of 5.79. Their density-of-states mass, with all bands and valleys, is 7.82 mₑ. Two bands meet at the edge, to within 5 meV."], "on_the_method": {"known_error": "We have no test on bands as narrow as its electrons' and holes', whose masses depend strongly on the functional, and whose real carriers often hop as small polarons."}}, "run_times": {"this_property": ["r²SCAN+rVV10 single point with band energies, 6 runs (64 atoms, 18 k-points): from 10 s (bands at 1 k-point) to 3.3 min (bands at 320 k-points) on 16 vCPUs, summing to 6.5 min.", "BoltzTraP2, band interpolation and Boltzmann transport (64 atoms, 12 bands, 231 irreducible k-points): 5 s on 4 vCPUs (AMD EPYC).", "Together these used 1.7 vCPU-hours."]}}